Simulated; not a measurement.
{"formula": "Y2Pt6Si", "space_group": "C2/m", "property": "plasma frequency and Fermi velocity", "method": {"name": "r²SCAN", "program": "The DFT code and BoltzTraP2 26.3.1", "known_error": "In our tests on 28 metals, its plasma frequencies missed the measured ones by 13% in the median and were mostly too high, most of all in the magnets Fe and FeSn, at 1.7 and 2.6 times the measured."}, "notes": ["BoltzTraP2 interpolated the bands from 999 irreducible k-points. The sums over the Fermi surface are at 300 K, without spin–orbit coupling. The plasma frequency is Drude's, unscreened. All electrons are taken to have one mean free path λ, which isn't calculated. Correlations that make electrons heavier are left out."], "values": {"plasma_frequency_eV": 3.7, "rms_fermi_velocity_1e5_m_per_s": 5.27, "resistivity_times_mean_free_path_1e-16_ohm_m2": 20.3, "lowest_plasma_frequency_eV": 3.43, "highest_plasma_frequency_eV": 4.1, "resistivity_times_mean_free_path_along_best_axis_1e-16_ohm_m2": 16.6, "resistivity_times_mean_free_path_along_worst_axis_1e-16_ohm_m2": 23.6}, "structure": {"cell": {"a": 9.628, "b": 5.586, "c": 6.101, "beta": 104.3}, "sites": [["Y", "4i", 0.3557, 0, 0.1414], ["Pt", "4i", 0.1226, 0, 0.7037], ["Pt", "8j", 0.1325, 0.2547, 0.3048], ["Si", "2a", 0, 0, 0]], "relaxed_in": "r²SCAN", "starting_structure": "a calculated one from the Alexandria database"}, "ground_state": {"method": "r²SCAN", "program": "dft", "energy_above_hull_meV_per_atom": 29, "magnetic_order": "none"}, "notes_on_the_results": {"notes": ["The plasma frequency is 4.10 eV at 4° from [101], 3.55 at 22° from [10−1] and 3.43 along b, with a root mean square of 3.70. On their own k-mesh, these sums have 0.33 states per eV and atom at the Fermi level.", "The resistivity times λ is 16.6 × 10⁻¹⁶ Ω m² along [101], 22.0 at 23° from c and 23.6 along b, with a harmonic mean of 20.3.", "The remaining notes are on the crystal's structure and ground state.", "The crystal lies 29 meV per atom above another structure of this formula, one built by analogy with a form of Y₂Pt₆B, in space group R-3m."]}, "run_times": {"this_property": ["r²SCAN single point with band energies, 5 runs (9 atoms, 294 k-points): from 12 s (bands at 144 k-points) to 34 s (bands at 999 k-points) on 16 vCPUs (AMD EPYC), summing to 94 s.", "BoltzTraP2, band interpolation and Boltzmann transport, 3 runs (9 atoms): from 6 s (5 bands, 144 irreducible k-points) to 9 s (6 bands, 999 irreducible k-points) on 4 vCPUs (AMD EPYC), summing to 22 s.", "Together these used 27 vCPU-minutes."]}}